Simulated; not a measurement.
{"property": "binding energies and charge levels of a defect pair", "host": "orthorhombic Si₂N₂O", "formula": "Si2N2O", "space_group": "Cmc2_1", "defect": "Al on a site of Si next to N on a site of O", "symbol": "Al_Si–N_O", "method": "The defects' values and the gaps are calculated by DFT, and not measured. The main ones are the hybrid HSE06's, with PBE0's and r²SCAN's beside them where those were obtained. The program is the DFT code, a plane-wave PAW code, at 420 eV, with one mean-value k-point in each supercell. In every functional the cell is held at r²SCAN's lattice, and the host's sites and the distances between them are r²SCAN's. At each charge r²SCAN relaxed many starts in the small cell (sites, bonds made or broken, spins and random moves), and the best of those in the main cell. HSE06 then relaxed the best few at the charges that might be stable, with further starts where a carrier might settle on one atom. PBE0, whose gap is wider, relaxed HSE06's lowest states again. Charged cells have Kumagai and Oba's correction (Phys. Rev. B 89, 195205), by our own code, with the static permittivity. Band edges are the perfect crystal's in the same functional, a hybrid's from a coarse mesh plus r²SCAN's change to a fine one, and they aren't shifted to the measured gap. As a check of the size, r²SCAN's lowest structures were relaxed again in the large cell. There is no spin–orbit coupling, dispersion term or vibrational energy. Each run's spin is collinear and fixed. Open shells with no net spin were tried only on dangling bonds in a covalent crystal, or where some moments had turned over by themselves. Holes on separate anions were mostly tried only with parallel spins, so their net spin is undecided.", "known_error": "Against 60 measured levels of pairs, most of them in Si and none a deep one in an oxide, this method's HSE06 missed by 0.09 eV on average and by at most 0.42, so close levels or spins may be in the wrong order, and 14 of the 60 came out metastable or at or beyond a band's edge. Against 18 measured binding energies HSE06 missed by 0.21 eV on average and by at most 0.74, nearly always binding too strongly. Other functionals' values weren't checked against measurements. Levels in wide-gap oxides and nitrides are probably less sure, since they move with the share of exact exchange. The large cell moved about 95% of r²SCAN's levels and bindings by 0.09 eV or less, though it tends to move a layered host's further. Searching 61 defects again, with three times the random moves, found a lower state in HSE06 for 5 of them, by 0.2 to 0.5 eV, and at 7 of 183 stable charges.", "definitions": "The two parts are nearest neighbours of their kinds of site, and an interstitial lies beside its partner or on an atom beside it. A binding energy is the separate parts' energy less the pair's, so it's positive where they attract. At a fixed charge the parts share it in the cheapest way that their counted states allow, which may leave a hole (h⁺) or an electron (e⁻) to the crystal. At a given Fermi level each has its own stable charge, and electrons come and go at that level. A neutral defect is the lowest of its neutral state and its charged ones with their carriers given to the crystal, at the band's edge or self-trapped. Each charge has the lowest sites, shape and spin that were found for it, so a level may join states on unlike sites. Levels are thermodynamic. Stable charges, structures and unlabelled values are HSE06's. A level at or just beyond an edge is of a localised state, and may lie inside the real gap, above all where HSE06's is too narrow. Another functional's values are for the same charges, from its own valence band, and may lie outside its own gap. They're left out where no such state was obtained in it, or its lowest isn't counted. A state isn't counted if a carrier has over 30% of its weight spread on the far half of the atoms, so shallow, hydrogen-like levels are missing, and such a donor or acceptor shows as charged across the gap. Nor is one in which the host breaks down at an extreme charge, by joining its anions with more holes than the parts bring or by further atoms leaving their sites, though most that have a milder charge's shape do count, as do most pairs with v_O at +2. Such states weren't searched in full. A state's energy is its cell's less the perfect cell's, with its electrons exchanged at the valence band's top and no reservoir for its atoms. Its nearest atoms are in Å from its middle. An atom's moment is the spin in its share of the cell, which can be a neighbour's dangling bond's. A small v is a vacancy.", "notes_with_values_in_HSE06_unless_they_name_another_method": [], "band_gap_eV": {"HSE06": 6.61, "PBE0": 7.36, "r2SCAN": 5.61}, "binding_energies": {"at_fixed_charge": [{"reaction": "Al_Si(0) + N_O(0) → Al_Si–N_O(0)", "binding_eV": {"HSE06": 0.41, "PBE0": 0.41, "r2SCAN": 0.21, "r2SCAN_in_the_large_cell": 0.2}}, {"reaction": "Al_Si(-1) + N_O(0) → Al_Si–N_O(-1)", "binding_eV": {"HSE06": -0.29, "PBE0": -0.29, "r2SCAN": -0.33, "r2SCAN_in_the_large_cell": -0.33}}, {"reaction": "Al_Si(-1) + N_O(-1) → Al_Si–N_O(-2)", "binding_eV": {"HSE06": -1.7, "PBE0": -1.71, "r2SCAN": -1.68, "r2SCAN_in_the_large_cell": -1.68}}], "by_fermi_level_in_HSE06": [{"fermi_level": "the valence band's top", "reaction": "Al_Si(+1) + N_O(+1) + 2 e⁻ → Al_Si–N_O(0)", "binding_eV": {"HSE06": 0.07}}, {"fermi_level": "mid-gap", "reaction": "Al_Si(-1) + N_O(-1) → Al_Si–N_O(-1) + e⁻", "binding_eV": {"HSE06": -1.47}}, {"fermi_level": "the conduction band's bottom", "reaction": "Al_Si(-1) + N_O(-1) → Al_Si–N_O(-2)", "binding_eV": {"HSE06": -1.7}}], "between_neutral_defects_in_HSE06": {"binding_eV": {"HSE06": 0.41}, "with_their_carriers_in_the_crystal": []}, "further_apart_in_r2SCAN": {"charge": -2, "about": "Some pairings beyond nearest neighbours, on the nearest pair's kinds of site, each relaxed once at its spin, with no search. A negative energy means that it's bound more strongly.", "pairings": [{"sites_apart_Å": 3.34, "energy_above_the_nearest_pair_eV": {"r2SCAN": -1.0}}, {"sites_apart_Å": 3.69, "energy_above_the_nearest_pair_eV": {"r2SCAN": -1.05}}, {"sites_apart_Å": 3.69, "energy_above_the_nearest_pair_eV": {"r2SCAN": -1.04}}, {"sites_apart_Å": 3.76, "energy_above_the_nearest_pair_eV": {"r2SCAN": -1.06}}, {"sites_apart_Å": 4.0, "energy_above_the_nearest_pair_eV": {"r2SCAN": -1.07}}]}}, "stable_charges_in_HSE06": [0, -1, -2], "charge_transition_levels": [{"transition": "(0/-1)", "above_valence_band_eV": {"HSE06": 1.49, "PBE0": 1.87, "r2SCAN": 0.9, "r2SCAN_in_the_large_cell": 0.9}, "below_conduction_band_in_HSE06_eV": 5.12}, {"transition": "(-1/-2)", "above_valence_band_eV": {"HSE06": 3.54, "PBE0": 3.93, "r2SCAN": 2.84, "r2SCAN_in_the_large_cell": 2.84}, "below_conduction_band_in_HSE06_eV": 3.07}], "parts_alone": {"Al_Si": {"stable_charges_in_HSE06": [1, 0, -1], "charge_transition_levels": [{"transition": "(+1/0)", "above_valence_band_eV": {"HSE06": 0.05, "PBE0": 0.43}, "below_conduction_band_in_HSE06_eV": 6.55}, {"transition": "(0/-1)", "above_valence_band_eV": {"HSE06": 0.78, "PBE0": 1.16, "r2SCAN": 0.36, "r2SCAN_in_the_large_cell": 0.36}, "below_conduction_band_in_HSE06_eV": 5.83}]}, "N_O": {"stable_charges_in_HSE06": [1, 0, -1], "charge_transition_levels": [{"transition": "(+1/0)", "above_valence_band_eV": {"HSE06": 0.29, "PBE0": 0.67, "r2SCAN": -0.16, "r2SCAN_in_the_large_cell": -0.16}, "below_conduction_band_in_HSE06_eV": 6.32}, {"transition": "(0/-1)", "above_valence_band_eV": {"HSE06": 2.12, "PBE0": 2.51, "r2SCAN": 1.49, "r2SCAN_in_the_large_cell": 1.5}, "below_conduction_band_in_HSE06_eV": 4.48}]}}, "states": [{"method": "HSE06", "charge": 2, "stable_for_fermi_levels_eV": null, "net_spin_μB": 2, "structure": "One Al lies 0.35 Å from a 4-fold site of Si, with 4 N at 1.72 to 1.97 Å. One N lies between the sites, with 1 N at 1.33 Å and 1 Al at 1.94 Å. A 2-fold site of O is empty, 1.93 Å from the Al and 1.72 Å from the N. Those two atoms are 1.94 Å apart. Its largest moments, in μB, are 1.35 on N and 0.36 on N.", "energy_eV": {"HSE06": 286.572}, "of_which_Kumagai_Oba_correction_eV": 1.031}, {"method": "HSE06", "charge": 1, "stable_for_fermi_levels_eV": null, "net_spin_μB": 3, "structure": "One N lies on a 2-fold site of O, with 1 Si at 1.76 Å and 1 Al at 1.88 Å. One Al lies on a 4-fold site of Si, with 4 N at 1.77 to 1.88 Å. Those two atoms are 1.88 Å apart. Its largest moments, in μB, are 1.67 on N and 0.73 on N.", "energy_eV": {"HSE06": 286.471}, "of_which_Kumagai_Oba_correction_eV": 0.254}, {"method": "HSE06", "charge": 0, "stable_for_fermi_levels_eV": [0.0, 1.49], "net_spin_μB": 2, "structure": "One N lies on a 2-fold site of O, with 1 Si at 1.75 Å and 1 Al at 1.88 Å. One Al lies on a 4-fold site of Si, with 4 N at 1.78 to 1.88 Å. Those two atoms are 1.88 Å apart. Its largest moments, in μB, are 1.67 on N.", "energy_eV": {"HSE06": 286.462}, "of_which_Kumagai_Oba_correction_eV": 0, "nearest_atoms": ["N 0.92 0.15 0.10", "Al -0.92 -0.15 -0.10", "Si 2.64 -0.18 -0.10", "N -1.80 1.17 0.72", "N -1.13 -0.31 -1.88", "N -1.12 -1.75 0.70"]}, {"method": "HSE06", "charge": -1, "stable_for_fermi_levels_eV": [1.49, 3.54], "net_spin_μB": 1, "structure": "One N lies 0.32 Å from a 2-fold site of O, with 1 Si at 1.67 Å and 1 Al at 1.80 Å. One Al lies on a 4-fold site of Si, with 4 N at 1.80 to 1.83 Å. Those two atoms are 1.80 Å apart. Its largest moments, in μB, are 0.86 on N.", "energy_eV": {"HSE06": 287.949}, "of_which_Kumagai_Oba_correction_eV": 0.271, "nearest_atoms": ["N 0.85 0.14 0.27", "Al -0.85 -0.14 -0.27", "Si 2.41 -0.17 -0.25", "N -1.90 1.13 0.50", "N -1.20 -0.32 -2.05", "N -1.21 -1.76 0.50"], "next_state_found": {"method": "HSE06", "higher_by_eV": {"HSE06": 0.06}, "net_spin_μB": 1, "structure": "One Al lies on a 4-fold site of Si, with 4 N at 1.80 to 1.84 Å. One N lies 0.38 Å from a 2-fold site of O, with 1 Si at 1.67 Å and 1 Al at 1.80 Å. Those two atoms are 1.80 Å apart. Its largest moments, in μB, are 0.86 on N."}}, {"method": "HSE06", "charge": -2, "stable_for_fermi_levels_eV": [3.54, 6.61], "net_spin_μB": 0, "structure": "One Al lies on a 4-fold site of Si, with 4 N at 1.73 to 1.88 Å. One N lies 0.39 Å from a 2-fold site of O, with 1 Si at 1.60 Å and 1 Al at 1.73 Å. Those two atoms are 1.73 Å apart.", "energy_eV": {"HSE06": 291.484}, "of_which_Kumagai_Oba_correction_eV": 1.088, "nearest_atoms": ["Al -0.79 -0.26 -0.24", "N 0.79 0.26 0.24", "Si 2.23 -0.26 -0.21", "N -1.25 -0.50 -2.03", "N -2.04 0.93 0.50", "N -1.27 -1.92 0.51"]}], "search": {"charges_tried": [-4, -3, -2, -1, 0, 1, 2], "r2SCAN_relaxations_in_the_small_cell": 433, "r2SCAN_relaxations_in_the_main_cell": 45, "HSE06_relaxations": 18}, "host_crystal": {"lattice": "relaxed in r²SCAN", "primitive_cell_Å": ["0.0000 0.0000 4.8561", "4.4422 2.7507 0.0000", "-4.4422 2.7507 0.0000"], "atoms_Å": ["Si -2.8714 3.5795 4.8557", "Si 2.8714 1.9219 2.4276", "Si 2.8714 3.5795 4.8557", "Si -2.8714 1.9219 2.4276", "O 0.0000 1.1598 0.2482", "O 0.0000 4.3416 2.6763", "N -2.5025 3.4336 3.1812", "N 2.5025 2.0679 0.7531", "N 2.5025 3.4336 3.1812", "N -2.5025 2.0679 0.7531"], "static_permittivity_in_r2SCAN_xx_yy_zz": [5.3, 6.1, 6.4], "supercells": {"small": {"atoms": 80, "nearest_image_Å": 10.4}, "main": {"atoms": 160, "nearest_image_Å": 13.5, "matrix": [[-2, 2, 1], [-2, -2, -1], [0, -2, 1]], "k_point": [0.23, 0.27, -0.25]}, "large": {"atoms": 320, "nearest_image_Å": 17.2}}}, "run_times": ["search of many r²SCAN relaxations, four at a time, in the small cell, 9 runs (80 atoms): 585 to 2,565 s each on 16 vCPUs (AMD EPYC).", "r²SCAN relaxation, in the main cell, 51 runs: 28 to 247 s each on 8 vCPUs (AMD EPYC).", "HSE06 band edges, in the primitive cell (10 atoms): 25 s on 32 vCPUs (AMD EPYC).", "r²SCAN band edges, in the primitive cell, 2 runs (10 atoms): 5 to 22 s each on 32 vCPUs (AMD EPYC).", "HSE06 relaxation, in the main cell, 19 runs: 6 to 13 s each on one H100.", "r²SCAN relaxation, in the large cell, 6 runs: 4 to 8 s each on one H100.", "PBE0 relaxation, in the main cell, 6 runs: 5 to 9 s each on one H100.", "PBE0 band edges, in the primitive cell (10 atoms): 18 s on 32 vCPUs (AMD EPYC)."]}